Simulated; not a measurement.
{"formula": "La2PdCu4Ge3", "space_group": "P-4m2", "property": "optical response and colour of a metal", "method": {"name": "r²SCAN", "program": "dft", "known_error": "In our tests on 21 metals, its reflectance near 633 nm missed the measured one by 4 percentage points in the median, but by 19 to 28 in copper, TiN and AuAl₂, and in an earlier test by 38 in VN."}, "notes": ["The spectrum is that of independent particles, without local fields or spin–orbit coupling. The free electrons' damping isn't calculated, but taken as 0.1 eV. The transitions between bands are smeared by 0.1 eV, and their lifetimes, which would smooth peaks and dips, are left out.", "A reflectance is a flat surface's at normal incidence, and the colour is that of its mirror reflection in daylight. They and ε are means over polarisations. The film is free-standing and has that mean ε, and the sunlight is AM1.5G. The sphere is far smaller than the wavelength, and a value for a range is a mean over photon energy.", "r²SCAN puts the filled d bands of Cu too high, so any transitions from them begin too low, in a true metal by some tenths of an eV. r²SCAN misplaces the f levels of La, so the transitions from or to them are unreliable.", "The lowest plasmon is taken as the first energy at which ε₁ rises through zero with an ε₂ under 2, or under 5 if that zero is sharp. The strongest peak of energy loss can lie far higher. Over 8 eV ε₁ often grazes zero, so the plasmon can be many eV wide, and another zero could have counted. Its energy hasn't been tested against measurement."], "structure": {"cell": {"a": 4.259, "c": 9.95}, "sites": [["La", "2g", 0, 0.5, 0.252], ["Pd", "1a", 0, 0, 0], ["Cu", "1c", 0.5, 0.5, 0.5], ["Cu", "1d", 0, 0, 0.5], ["Cu", "2g", 0, 0.5, 0.8687], ["Ge", "1b", 0.5, 0.5, 0], ["Ge", "2g", 0, 0.5, 0.6276]], "relaxed_in": "r²SCAN", "starting_structure": "a calculated one from the Alexandria database"}, "values": {"unscreened_plasma_energy_of_free_electrons_eV": 3.91, "least_unscreened_plasma_energy_over_polarisations_eV": 3.01, "polarisation_of_plasmon_and_onset": "across c", "lowest_plasmon_eV": 14.07, "interband_onset_eV": null, "reflectance_percent": {"450 nm": 46, "550 nm": 51, "633 nm": 53, "650 nm": 54}, "permittivity_at_633_nm": {"ε1": -1.3, "ε2": 16}, "interband_ε2": {"0.5 eV": 58, "0.75 eV": 39, "1 eV": 32, "1.25 eV": 26, "1.5 eV": 22, "2 eV": 16, "3 eV": 11, "5 eV": 7.4}, "plasmonic_quality_−ε1/ε2_at_633_nm": 0.08, "colour_CIELAB": {"L*": 77, "a*": 0, "b*": 5, "C*": 5}, "sunlight_absorbed_by_an_opaque_piece_percent": 43, "daylight_through_a_10_nm_film_percent": 29, "width_of_hyperbolic_range_eV": 0.0, "absorption_of_a_small_sphere_in_water_um2_per_um3": {"400 to 700 nm": 19, "700 to 1350 nm": 5.9}, "mean_interband_ε2_from_800_to_2500_nm": 33}, "ground_state": {"method": "r²SCAN", "program": "dft", "energy_above_hull_meV_per_atom": 47, "magnetic_order": "none"}, "notes_on_the_results": {"notes": ["The free electrons' plasma energy is 3.91 eV (4.3 across c and 3.0 along c). The plasmon is given for light polarised across c, where the crystal conducts best. That polarisation's ε₁ first rises through zero at 1.93 eV, but with an ε₂ of 18 that is too damped to count as a plasmon. The lowest zero that is sharp, or has little loss, is the plasmon at 14.07 eV.", "For light polarised across c, the ε₂ of the transitions between bands is already over 1 at 0.3 eV, the lowest energy that is looked at, so no onset is given. A clear window, in which it stays under 1 just above the plasmon, is looked for only where the plasmon lies under 5 eV.", "At 633 nm, by axis, ε is 0.39 + 18i across c and −4.6 + 12i along c. Depending on the polarisation, it reflects 52% across c and 55% along c, a contrast of 3 points.", "The absorption of a small sphere of it in water has no strong, clear peak between 0.5 and 5 eV, but rises to 65 μm² per μm³ by 5 eV. The sphere's plasmon needs ε₁ near −3.5 and a small ε₂.", "From 2.47 eV to 3.31 eV, ε₁ is negative for one polarisation and positive for another, and that is the widest of several such stretches. But to count as hyperbolic it has to be larger in size than ε₂ in both, and no such range is 0.05 eV wide. Within that stretch it comes nearest at 2.96 eV, where ε is −2.1 + 11i across c and 3.2 + 9.5i along c."]}, "run_times": {"this_property": ["r²SCAN single point with independent-particle optics (10 atoms, 294 k-points, 147-point k-mesh for the optics, 164 bands, k·p interpolation between the k-points): 2.1 min on 4 vCPUs (AMD EPYC)."]}}